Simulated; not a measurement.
{"material": "amorphous Sc₀.₇Tm₀.₃O₀.₉₁N₀.₃₉ on GaN", "family": "amorphous insulators on GaN and silicon carbide", "design": {"channel": "GaN", "host": "Sc", "guest": "Tm", "share": 0.3, "nitrogen": 0.3}, "what": "one cell of amorphous Sc₀.₇Tm₀.₃O₀.₉₁N₀.₃₉", "formula": "Sc32Tm14N18O42", "method": "Quenched from the melt with the learned potential PET-MAD, which also gave the vibrations, and relaxed with its cell in r²SCAN (our DFT code). The gap with vibrations is from one snapshot, so its difference from the gap at rest is noisy. A gap is at Γ. It passes over one filled level for every 20 anions, and up to as many empty ones that are spread over fewer than ten atoms. The optical permittivity is from r²SCAN in VASP.", "check_against_measurements": {"summary": "Barriers for holes were compared with 18 photoemission values from three groups, mostly of simple oxides on GaN. A change of insulator within one group's values was 0.63 eV off, against 1.03 eV for predicting no change, but among the metal oxides alone it was hardly better than predicting no change. Barriers for electrons failed the same check (1.6 eV off, no better than no change), and oxynitrides, the interface's own dipole and the other properties are unchecked.", "properties": {"barrier for holes": {"bar": "missed, with an error in a change of 0.63 eV, where 0.5 was allowed and predicting no change gives 1.03", "least_change_taken_as_resolved": "0.65 eV"}}, "failed": {"barrier for electrons": "an error in a change of 1.63 eV, against a bar of 0.50 and 1.60 for predicting no change"}}, "known_limit": "Against 12 measured cases on GaN and SiC, ten of this method's conduction edges were within about 0.8 eV, as often high as low. MgO's was about 3 eV too low, and that of an oxide of Al and Ti 1.5 eV too high. So a change in the barrier for electrons between insulators was no better than predicting none. Where our DFT code holds a lanthanide's 4f shell in the core, it uses pslibrary's PAW files with an added f projector. That projector was set by agreement with VASP, so a repeat in VASP isn't wholly independent.", "caveats": ["The learned potential treated Tm as Lu. DFT has Tm with its 4f shell in the core, so the edges leave out any 4f levels.", "By our own rule, a cell is partly crystallised if its cations' strongest Bragg peak is over half a perfect crystal's. Glassy ones have 0.15 to 0.4 of it, and some lie between.", "The hybrid's gaps of these glasses can miss those of real films by about 2 eV either way. Silica's is 9.9 eV against a measured 8.9 (Afanas'ev and Stesmans, 2000), and MgO's barriers on GaN are 2.3 eV for holes and 0.1 for electrons, against a measured 1.2 and 2.8 (Supardan and colleagues, 2019)."], "quench_ps": 13.8, "partly_crystallised": false, "gap_ev": {"r2scan": 2.846, "hse06": 3.612, "dielectric_dependent_pbe0": 4.03, "dielectric_dependent_pbe0_with_vibrations": 3.884}, "cations": {"Sc": {"anions_around": 5.375, "median_bond_angstrom": 2.123}, "Tm": {"anions_around": 5.929, "median_bond_angstrom": 2.261}}, "largest_force_left_ev_angstrom": 0.021, "structure_from_learned_potential": {"lattice_angstrom": [[11.292, 0.0, 0.0], [0.0, 11.292, 0.0], [0.0, 0.0, 11.292]], "sites_fractional": [["O", 0.3586, 0.2897, 0.4108], ["Sc", 0.6531, 0.7586, 0.5363], ["Sc", 0.1262, 0.1408, 0.0286], ["Tm", 0.419, 0.1227, 0.3389], ["Sc", 0.659, 0.5517, 0.3488], ["Sc", 0.28, 0.7033, 0.5827], ["O", 0.8691, 0.7912, 0.0412], ["O", 0.1708, 0.0974, 0.3514], ["O", 0.6113, 0.6065, 0.0076], ["N", 0.2224, 0.2716, 0.133], ["O", 0.8912, 0.074, 0.4527], ["O", 0.9721, 0.9602, 0.912], ["Tm", 0.1818, 0.2847, 0.3341], ["Sc", 0.1088, 0.2858, 0.769], ["N", 0.9944, 0.2368, 0.924], ["Sc", 0.4749, 0.7936, 0.3413], ["Sc", 0.8284, 0.3386, 0.89], ["Sc", 0.8778, 0.8087, 0.8439], ["Sc", 0.1442, 0.4702, 0.5815], ["Sc", 0.2481, 0.939, 0.4073], ["O", 0.3726, 0.7148, 0.9725], ["O", 0.4623, 0.3208, 0.6635], ["O", 0.9433, 0.3974, 0.751], ["N", 0.3486, 0.047, 0.5157], ["N", 0.6058, 0.8891, 0.4258], ["Sc", 0.8508, 0.7473, 0.3207], ["Sc", 0.3115, 0.205, 0.5978], ["N", 0.5378, 0.4592, 0.1963], ["O", 0.1816, 0.7542, 0.1379], ["Tm", 0.9594, 0.2451, 0.5217], ["N", 0.4861, 0.2138, 0.9485], ["O", 0.8123, 0.6021, 0.4433], ["Tm", 0.8955, 0.2536, 0.1634], ["O", 0.472, 0.925, 0.9181], ["O", 0.8413, 0.8236, 0.5023], ["Sc", 0.7155, 0.4941, 0.1043], ["N", 0.8515, 0.6343, 0.7215], ["Sc", 0.6071, 0.2811, 0.5478], ["Sc", 0.8741, 0.9724, 0.0812], ["N", 0.9986, 0.0883, 0.1394], ["O", 0.3637, 0.9527, 0.2604], ["Tm", 0.726, 0.0281, 0.36], ["N", 0.5437, 0.6482, 0.4376], ["Sc", 0.0236, 0.7011, 0.0736], ["Sc", 0.8254, 0.4602, 0.6328], ["O", 0.9697, 0.4533, 0.5214], ["O", 0.7388, 0.1763, 0.8699], ["O", 0.739, 0.3231, 0.0492], ["N", 0.7493, 0.1503, 0.2116], ["Sc", 0.6458, 0.1534, 0.0539], ["Tm", 0.4117, 0.3182, 0.0884], ["O", 0.3288, 0.4891, 0.0274], ["O", 0.6948, 0.4073, 0.7672], ["O", 0.0737, 0.5359, 0.0173], ["O", 0.9761, 0.1257, 0.6768], ["O", 0.7313, 0.6621, 0.2132], ["Tm", 0.4029, 0.4788, 0.3931], ["Sc", 0.9044, 0.9702, 0.602], ["O", 0.6936, 0.7819, 0.8754], ["Sc", 0.581, 0.2488, 0.8033], ["Sc", 0.6349, 0.9597, 0.8269], ["O", 0.9879, 0.305, 0.3288], ["O", 0.0792, 0.8585, 0.3744], ["O", 0.5909, 0.4013, 0.4263], ["Sc", 0.9329, 0.4834, 0.3504], ["N", 0.1486, 0.2893, 0.5706], ["O", 0.7006, 0.981, 0.0149], ["O", 0.7824, 0.302, 0.5607], ["O", 0.0084, 0.8508, 0.6813], ["O", 0.9804, 0.6374, 0.2578], ["O", 0.4883, 0.5949, 0.7758], ["Sc", 0.3804, 0.4672, 0.7203], ["Sc", 0.4578, 0.6006, 0.0934], ["Sc", 0.6373, 0.2901, 0.283], ["Tm", 0.6711, 0.7852, 0.068], ["O", 0.2355, 0.9956, 0.9619], ["N", 0.0538, 0.7226, 0.8871], ["O", 0.5148, 0.1971, 0.1901], ["Tm", 0.0091, 0.0169, 0.3143], ["N", 0.2151, 0.49, 0.3053], ["N", 0.5906, 0.1489, 0.4326], ["O", 0.114, 0.65, 0.531], ["O", 0.7992, 0.9584, 0.7435], ["N", 0.2738, 0.7757, 0.753], ["Sc", 0.1326, 0.8736, 0.8214], ["Sc", 0.9795, 0.5495, 0.8483], ["Sc", 0.4426, 0.7736, 0.813], ["Tm", 0.1638, 0.6876, 0.3259], ["N", 0.5334, 0.0898, 0.7365], ["O", 0.5612, 0.8383, 0.6783], ["O", 0.7902, 0.4195, 0.2597], ["O", 0.8303, 0.517, 0.9502], ["N", 0.1911, 0.4737, 0.7669], ["O", 0.2551, 0.1806, 0.7756], ["Sc", 0.1858, 0.451, 0.1261], ["Sc", 0.951, 0.7062, 0.5846], ["N", 0.3117, 0.7671, 0.4212], ["O", 0.3254, 0.5251, 0.5634], ["Sc", 0.9009, 0.0995, 0.8323], ["Tm", 0.6773, 0.5929, 0.8303], ["Sc", 0.3861, 0.0831, 0.8641], ["Tm", 0.3362, 0.8716, 0.0812], ["Tm", 0.5199, 0.9976, 0.5693], ["Tm", 0.2265, 0.6198, 0.8998], ["O", 0.846, 0.9099, 0.2511], ["O", 0.4962, 0.7673, 0.162]]}, "structure_after_r2scan": {"lattice_angstrom": [[11.142, -0.166, 0.118], [-0.166, 11.436, -0.145], [0.118, -0.145, 11.303]], "sites_fractional": [["O", 0.357, 0.2926, 0.4106], ["Sc", 0.6534, 0.7642, 0.5375], ["Sc", 0.1267, 0.1387, 0.0218], ["Tm", 0.4108, 0.1248, 0.3341], ["Sc", 0.6624, 0.5552, 0.3491], ["Sc", 0.2814, 0.7009, 0.5828], ["O", 0.871, 0.7942, 0.0386], ["O", 0.1865, 0.0976, 0.3409], ["O", 0.6141, 0.6053, 0.0115], ["N", 0.2181, 0.2739, 0.1274], ["O", 0.8955, 0.0719, 0.4547], ["O", 0.9745, 0.9642, 0.9113], ["Tm", 0.1806, 0.2857, 0.3316], ["Sc", 0.102, 0.2853, 0.7714], ["N", 0.9873, 0.2399, 0.9313], ["Sc", 0.4792, 0.7937, 0.3422], ["Sc", 0.8253, 0.3382, 0.893], ["Sc", 0.88, 0.8097, 0.845], ["Sc", 0.14, 0.4696, 0.5867], ["Sc", 0.249, 0.9364, 0.4068], ["O", 0.3809, 0.7131, 0.9742], ["O", 0.4565, 0.3171, 0.6644], ["O", 0.942, 0.3936, 0.7507], ["N", 0.3405, 0.0474, 0.5195], ["N", 0.6108, 0.8898, 0.4274], ["Sc", 0.8578, 0.7517, 0.3242], ["Sc", 0.3033, 0.2044, 0.6006], ["N", 0.5383, 0.4632, 0.1981], ["O", 0.1867, 0.7527, 0.1374], ["Tm", 0.9524, 0.2461, 0.5258], ["N", 0.4821, 0.2118, 0.9456], ["O", 0.8175, 0.6053, 0.4431], ["Tm", 0.9007, 0.2558, 0.1577], ["O", 0.4709, 0.9264, 0.9192], ["O", 0.8423, 0.8226, 0.5077], ["Sc", 0.7167, 0.496, 0.1058], ["N", 0.8558, 0.6306, 0.7247], ["Sc", 0.5976, 0.2843, 0.5412], ["Sc", 0.8731, 0.9754, 0.0821], ["N", 0.0018, 0.0898, 0.1391], ["O", 0.3699, 0.9481, 0.2614], ["Tm", 0.7285, 0.033, 0.359], ["N", 0.5431, 0.65, 0.4364], ["Sc", 0.0237, 0.7027, 0.0741], ["Sc", 0.823, 0.4561, 0.6392], ["O", 0.9652, 0.4501, 0.5225], ["O", 0.7345, 0.1756, 0.8691], ["O", 0.7322, 0.3232, 0.0532], ["N", 0.75, 0.1479, 0.2039], ["Sc", 0.6437, 0.152, 0.0501], ["Tm", 0.4116, 0.3206, 0.0863], ["O", 0.3298, 0.4884, 0.0262], ["O", 0.6912, 0.4057, 0.7735], ["O", 0.0735, 0.539, 0.0173], ["O", 0.9744, 0.1307, 0.681], ["O", 0.7359, 0.6643, 0.2152], ["Tm", 0.4047, 0.4786, 0.3901], ["Sc", 0.9124, 0.968, 0.6038], ["O", 0.691, 0.7794, 0.874], ["Sc", 0.5792, 0.2465, 0.8002], ["Sc", 0.6342, 0.9607, 0.8246], ["O", 0.9856, 0.303, 0.3304], ["O", 0.0754, 0.8575, 0.3726], ["O", 0.5928, 0.4038, 0.4232], ["Sc", 0.9347, 0.4846, 0.3527], ["N", 0.1452, 0.2918, 0.5715], ["O", 0.7035, 0.9818, 0.0092], ["O", 0.7732, 0.2995, 0.5658], ["O", 0.0131, 0.8504, 0.6827], ["O", 0.9827, 0.6374, 0.2587], ["O", 0.4877, 0.5925, 0.7754], ["Sc", 0.3778, 0.4659, 0.7173], ["Sc", 0.4579, 0.6004, 0.097], ["Sc", 0.6382, 0.293, 0.2769], ["Tm", 0.675, 0.7842, 0.0684], ["O", 0.2354, 0.9913, 0.9618], ["N", 0.0549, 0.7233, 0.8894], ["O", 0.5115, 0.2006, 0.1862], ["Tm", 0.0159, 0.0184, 0.3122], ["N", 0.2177, 0.4906, 0.2992], ["N", 0.5861, 0.1499, 0.4273], ["O", 0.1135, 0.6462, 0.5274], ["O", 0.8027, 0.9563, 0.7438], ["N", 0.2784, 0.7718, 0.7552], ["Sc", 0.1375, 0.8714, 0.8234], ["Sc", 0.9814, 0.55, 0.8485], ["Sc", 0.4483, 0.7714, 0.8138], ["Tm", 0.1654, 0.6858, 0.3242], ["N", 0.5311, 0.086, 0.7374], ["O", 0.5609, 0.8423, 0.6784], ["O", 0.794, 0.4218, 0.2576], ["O", 0.8302, 0.5159, 0.9517], ["N", 0.1877, 0.4736, 0.7692], ["O", 0.2464, 0.1784, 0.7787], ["Sc", 0.1817, 0.4489, 0.1215], ["Sc", 0.9504, 0.7045, 0.5841], ["N", 0.3127, 0.7711, 0.4251], ["O", 0.324, 0.5248, 0.5632], ["Sc", 0.8976, 0.0981, 0.8359], ["Tm", 0.6764, 0.5899, 0.8339], ["Sc", 0.3819, 0.0792, 0.8618], ["Tm", 0.3421, 0.871, 0.0799], ["Tm", 0.5142, 0.9983, 0.5676], ["Tm", 0.2301, 0.6198, 0.9035], ["O", 0.8471, 0.9101, 0.2503], ["O", 0.4984, 0.7669, 0.1633]]}, "run_times": ["r²SCAN and HSE06 on the channel's crystal in our DFT code (4 atoms): 11 s on 16 vCPUs (Intel Xeon).", "melt, quench and vibrations of the glass with PET-MAD, 6 runs (106 atoms): 1,548 to 1,839 s each on 4 vCPUs (AMD EPYC).", "r²SCAN relaxation of the glass in our DFT code, 6 runs (106 atoms): 360 to 896 s each on 16 vCPUs (Intel Xeon).", "levels of the glass in our DFT code, once with HSE06 and twice with dielectric-dependent PBE0, 6 runs (106 atoms): 479 to 901 s each on 16 vCPUs (Intel Xeon).", "melt and quench of the insulator on the channel with PET-MAD, 10 runs (291 atoms): 1,025 to 1,827 s each on 16 vCPUs (AMD EPYC).", "r²SCAN relaxation of the stack in our DFT code, 10 runs (381 atoms): 615 to 1,310 s each on 16 vCPUs (Intel Xeon)."]}